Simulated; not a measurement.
{"formula": "SrIr2Sn2", "space_group": "I4/mmm", "property": "relaxed structure and formation energy", "method": {"name": "r²SCAN", "program": "dft", "known_error": "On alloys and other crystals with few anions or none in our tests, it missed measured formation enthalpies by 0.05 eV per atom and volumes by 1.5% on average. Its competing phases and elements may have used any of our builds. Put on one zero, their energies agreed within 0.13 meV per atom in nine of ten, but about one magnetic run in fifty ended in another state."}, "notes": ["A learned potential took the relaxation's first steps, and DFT finished it. No distortion of lower symmetry was looked for, except any that an order of spins or orbitals brings, so the crystal may be unstable against one.", "The values with spin–orbit coupling rest on a further run, with no atom moved. All the others leave it out.", "The hull is built from a list of measured and predicted phases of these elements, in the same method. Most of those were relaxed by a learned potential and then loosely by DFT, which in a few left the potential's cell as it was.", "In our tests the cohesive energies of 22 transition metals missed by 0.4 eV per atom on average, and a compound carries its elements' errors in proportion.", "The states at the Fermi level are averaged over about 0.1 eV.", "The formation energy is relative to fcc Sr (ferromagnetic in r²SCAN, unlike the real metal; the moments lower that metal by about 8 meV per Sr atom), fcc Ir and grey Sn.", "r²SCAN puts grey tin, the reference for Sn, about 0.1 eV per atom too far below white tin, the metal (against the real difference in Mehl et al., arXiv:2010.07168). So a metal's formation energy can be about 0.1 eV too high for each Sn atom, as our fit to measured intermetallics also finds, with a wide scatter. That changes its energy above the hull only where elemental Sn is a competing phase."], "structure": {"cell": {"a": 4.519, "c": 10.933}, "sites": [["Sr", "2a", 0, 0, 0], ["Ir", "4e", 0, 0, 0.3871], ["Sn", "4d", 0, 0.5, 0.25]], "relaxed_in": "r²SCAN", "before_relaxation": {"source": "a calculated one from the Open Quantum Materials Database", "space_group": "I4/mmm", "cell": {"a": 4.565, "c": 10.947}, "sites": [["Sr", "2a", 0, 0, 0], ["Ir", "4e", 0, 0, 0.3857], ["Sn", "4d", 0, 0.5, 0.25]]}}, "values": {"formation_energy_eV_per_atom": -0.462, "energy_above_hull_meV_per_atom": 62, "cohesive_energy_eV_per_atom": 4.97, "band_gap_eV": 0.0, "states_at_fermi_level_per_eV_per_atom": 0.64, "unenhanced_sommerfeld_coefficient_mJ_per_K2_per_mol_of_atoms": 1.51, "density_g_per_cm3": 10.55, "volume_Å3_per_atom": 22.33, "magnetic_order": "none", "formation_energy_with_spin_orbit_eV_per_atom": -0.454, "band_gap_with_spin_orbit_eV": 0.0, "states_at_fermi_level_with_spin_orbit_per_eV_per_atom": 0.65, "dimensions_of_bonding": 3, "is_polar": false, "nearest_neighbours_Å": {"Ir–Ir": 2.47, "Ir–Sn": 2.71, "Sr–Ir": 3.43}, "neighbours": {"Sr": "8 Ir at 3.43 Å and 8 Sn at 3.55 Å", "Ir": "1 Ir at 2.47 Å, 4 Sn at 2.71 Å and 4 Sr at 3.43 Å", "Sn": "4 Ir at 2.71 Å, 4 Sn at 3.20 Å and 4 Sr at 3.55 Å [distorted cuboctahedron]"}, "lowest_mixture_of_other_formulas": [{"formula": "Sr3Ir4Sn4", "space_group": "I-43m", "share_of_atoms": 0.629, "formation_energy_eV_per_atom": -0.583, "structure_is_from": "the Materials Project"}, {"formula": "SrIr4Sn6", "space_group": "I-42m", "share_of_atoms": 0.314, "formation_energy_eV_per_atom": -0.45, "structure_is_from": "OQMD"}, {"formula": "Ir", "share_of_atoms": 0.057}], "energy_above_that_mixture_meV_per_atom": 46}, "notes_on_the_results": {"notes": ["The crystal lies 62 meV per atom above another structure of this formula, one from OQMD in space group P4/nmm. That structure has a formation energy of −0.524 eV per atom and 22.2 Å³ per atom, and is listed with 10 atoms in its primitive cell. On its own mesh of k-points, that structure's gap is zero in r²SCAN.", "No lower state came from starting with parallel or opposed spins."]}, "run_times": {"relaxation_and_ground_state": ["The learned potential PET-MAD, first guess at the structure, which DFT may not use (5 atoms): 11 s on 4 vCPUs (AMD EPYC).", "r²SCAN single point, 11 runs: from 6 s (5 atoms, 288 k-points, light settings) to 27 s (10 atoms, 144 k-points, spin-polarised, light settings) on 4 vCPUs (Intel Xeon), summing to 2.7 min.", "r²SCAN relaxation (5 atoms, 400 k-points, 5 steps): 15 s on 4 vCPUs (Intel Xeon).", "r²SCAN single point with band energies (5 atoms, 400 k-points, bands at 184 k-points): 17 s on 4 vCPUs (Intel Xeon).", "r²SCAN single point with density of states (5 atoms, 243 k-points, 1,944-point k-mesh for the density of states): 22 s on 4 vCPUs (Intel Xeon).", "r²SCAN+SOC single point with density of states (5 atoms, 243 k-points, 1,944-point k-mesh for the density of states): 18 s on 16 vCPUs (AMD EPYC).", "Together these used 20 vCPU-minutes."]}}